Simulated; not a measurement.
{"material": "amorphous SiO₂/largely crystalline HfO₂ with an oxide layer of 75% Sn and 25% Ti", "family": "dipole layers between amorphous silica and largely crystalline hafnia", "design": {"dopant": "Ti", "codopant": "Sn", "share": 75}, "added_cations_1e14_per_cm2": {"Sn": 5.44, "Ti": 1.81}, "method": "Learned potentials made this structure. NEP89 quenched the two films, and PET-MAD relaxed them, and then, with every mass set to 25 u, melted the middle of the stack at 5000 K, held it at 3200 K for 4.5 ps, cooled it to 1400 K in 9 ps and then to 100 K, and relaxed it. r²SCAN at 500 eV (PAW, Γ point, dipole correction) then relaxed it for up to 12 steps, towards 0.12 eV/Å. Atoms tagged 0 stayed where the potentials put them, and those tagged 2 moved as one body. The undoped stacks' and crystalline oxides' values were calculated beforehand in the DFT code, with the same PAW files. A threshold shift is the vacuum step of a blank, which is the same stack with a layer of HfO₂, less this stack's.", "check_against_measurements": "This method missed its check: for six elements, differences between mean shifts were 0.32 V off, where 0.25 was allowed and predicting no change gives 0.44. That supports a large change's direction, and not its size. The other quantities are unchecked. No measured shift was compared for Sn. Measured with Ti alone, in other stacks: about +0.25 V for 1 nm of its oxide (Maeng et al., Applied Physics Letters 96, 082905, 2010).", "limits": "There is no silicon channel, gate metal or fixed charge, and the layer was put at the interface by hand. The potentials have no explicit long-range electrostatics. PET-MAD's energies favour large dipoles more than r²SCAN's do, so it probably exaggerates differences between layers. The slab's free faces can set its gap. The melt's height is fixed by an assumed volume for each oxide, which the added thickness mostly repeats.", "note": "This is one small glass. Its step scatters from glass to glass by 0.6 to 1.2 V, depending on the layer, so only the mean of many is a prediction. A state's shares are as the DFT code divides it among the atoms, and another division would give other shares.", "zero_of_the_shifts": "The blank only adds HfO₂ to HfO₂, which should shift nothing, yet its vacuum step lies 0.26 ± 0.05 V from that of the stack with no layer, for an unknown cause. So the zero of these shifts is unsure by about that much, and those from the blank were mostly more negative than the measured ones. This layer's mean shift is negative from the blank and positive from the stack with no layer, so the calculation doesn't show which way it moves a threshold.", "threshold_shift_of_all_cells_V": {"mean": -0.177, "standard_error": 0.064, "cells": 120, "mean_from_the_stack_with_no_layer": 0.059}, "r2SCAN": {"vacuum_step_hafnia_less_silica_eV": -1.096, "slab_gap_eV": 3.016, "highest_filled_state_shares": {"O": 0.95, "Si": 0.0, "Hf": 0.05, "Sn": 0.0, "Ti": 0.0}, "lowest_empty_state_shares": {"O": 0.56, "Si": 0.03, "Hf": 0.04, "Sn": 0.32, "Ti": 0.06}, "threshold_shift_V": -0.397, "largest_force_left_eV_per_angstrom": 0.436, "dopants": {"Sn": {"effective_coordination_number": 5.0, "oxygen_bond_angstrom": 2.044, "share_of_its_oxygens_on_Si": 0.31, "share_of_its_oxygens_on_Hf": 0.77}, "Ti": {"effective_coordination_number": 4.19, "oxygen_bond_angstrom": 1.866, "share_of_its_oxygens_on_Si": 0.4, "share_of_its_oxygens_on_Hf": 0.5}}, "Si_O_Si_bridges": 41, "oxygens_on_one_Si": 14, "O_O_bonds": 0}, "HSE06_on_that_structure": {"vacuum_step_hafnia_less_silica_eV": -1.184, "slab_gap_eV": 4.099}, "structure_from_the_learned_potentials": {"cell_angstrom": [10.5, 10.5, 29.0], "elements": "O Si Si O O Si Si O O Si O O Si O O O O O Si O O O O O O O O O Si O O Si O O O Si Si O O O Si O O O Si O O Si O O Si Si Si O Si O O O O Si O O Si Si Si O Si Si O O O O Hf Hf O Hf Hf O O O Hf Hf O O O O O O O O O O Hf O O O Hf Hf Hf O O O O O O Hf O Hf O O O O O O O O O Hf Hf Hf O O O Hf O O O Hf O O Hf Hf Hf O O Hf O O Hf O O Hf O Hf O O O O Sn O Sn O O Sn O Sn O Sn O O O Sn Ti O O O Ti O", "tags": "100010111110100100110000101010101110111100001000010111000110101000100110121112112212122212122221121221112221121211222221211111121211212222111122111111111111111111111111", "positions_angstrom": [[10.331, 0.198, 9.918], [2.773, 7.508, 6.226], [5.548, 6.995, 7.03], [3.584, 1.217, 7.971], [2.465, 1.113, 10.228], [3.217, 6.475, 8.736], [10.479, 5.094, 10.738], [2.315, 4.92, 13.916], [4.739, 10.314, 10.273], [6.193, 10.421, 11.068], [8.407, 2.386, 9.524], [2.497, 7.604, 7.825], [1.139, 0.43, 13.762], [8.548, 8.969, 6.068], [0.393, 4.509, 6.804], [2.653, 0.845, 14.245], [6.854, 7.806, 7.542], [10.115, 5.268, 9.167], [3.947, 1.097, 9.562], [6.682, 9.25, 12.045], [9.142, 8.653, 8.638], [6.147, 5.694, 6.268], [2.276, 0.732, 5.838], [8.913, 0.657, 7.605], [1.407, 4.587, 11.298], [10.33, 0.14, 5.46], [1.143, 0.038, 12.211], [8.212, 4.478, 7.512], [0.978, 0.892, 10.83], [4.796, 1.503, 5.688], [9.213, 4.251, 11.274], [2.027, 4.667, 6.758], [2.755, 6.801, 10.283], [6.553, 2.107, 14.402], [5.028, 2.256, 9.911], [0.05, 9.358, 9.058], [5.22, 3.866, 9.678], [1.85, 7.572, 12.67], [0.835, 7.2, 15.777], [3.061, 5.284, 16.382], [6.69, 4.342, 6.969], [7.545, 0.778, 5.344], [4.416, 7.71, 6.074], [2.776, 3.269, 6.348], [7.0, 2.338, 12.837], [5.593, 3.934, 8.111], [2.401, 5.958, 5.79], [9.656, 5.201, 7.62], [9.346, 6.672, 7.009], [8.414, 1.945, 12.219], [8.824, 0.057, 6.073], [2.731, 4.139, 15.322], [1.47, 7.417, 11.1], [1.007, 8.578, 10.077], [1.202, 10.078, 6.166], [2.55, 5.073, 8.246], [4.798, 6.534, 8.39], [0.013, 6.618, 11.33], [3.823, 4.403, 10.232], [6.364, 1.635, 6.101], [6.352, 4.718, 10.465], [6.475, 1.238, 7.684], [9.159, 2.673, 10.951], [3.366, 1.736, 6.455], [7.773, 1.135, 8.667], [0.888, 9.844, 7.756], [6.243, 5.26, 12.026], [8.456, 7.984, 7.334], [6.737, 3.186, 5.856], [3.416, 7.772, 15.786], [7.294, 0.165, 9.898], [1.851, 8.677, 5.572], [4.274, 4.733, 19.21], [4.283, 2.417, 23.23], [8.005, 4.603, 17.678], [4.172, 9.722, 18.974], [0.896, 9.221, 19.303], [2.532, 1.268, 23.654], [8.19, 9.733, 14.901], [6.273, 8.079, 15.036], [2.53, 10.334, 22.126], [6.035, 10.333, 22.125], [0.399, 7.39, 18.737], [4.283, 3.67, 21.648], [4.32, 6.415, 18.153], [6.035, 8.96, 23.595], [9.533, 8.959, 23.606], [7.794, 8.922, 21.643], [4.698, 5.501, 12.451], [2.53, 6.521, 23.655], [5.971, 9.671, 19.982], [4.283, 0.945, 21.839], [9.53, 5.079, 22.131], [7.782, 6.198, 21.835], [6.034, 1.268, 23.653], [2.476, 10.246, 20.012], [7.73, 9.005, 19.493], [4.282, 7.667, 23.227], [9.797, 8.788, 15.809], [0.774, 8.921, 21.643], [7.785, 3.672, 21.646], [9.498, 10.072, 19.882], [5.508, 3.556, 17.982], [0.267, 2.136, 18.709], [0.782, 0.949, 21.838], [2.529, 5.081, 22.133], [4.281, 6.195, 21.84], [9.319, 6.161, 18.136], [6.078, 4.922, 20.068], [6.034, 3.709, 23.601], [6.764, 3.895, 12.779], [7.785, 0.948, 21.835], [4.018, 3.076, 15.418], [9.986, 4.871, 14.193], [0.781, 3.67, 21.651], [2.528, 8.961, 23.594], [6.032, 6.52, 23.653], [7.785, 2.415, 23.228], [6.032, 5.082, 22.13], [1.043, 3.82, 19.304], [4.284, 8.92, 21.643], [1.087, 9.654, 14.825], [7.852, 1.981, 19.068], [6.751, 3.453, 16.386], [3.413, 0.298, 17.175], [7.941, 10.057, 17.644], [4.675, 1.163, 19.152], [7.784, 7.667, 23.226], [1.454, 3.25, 15.803], [9.528, 3.707, 23.604], [7.693, 3.827, 19.541], [10.183, 3.149, 15.069], [0.779, 7.668, 23.227], [2.467, 5.186, 20.009], [9.529, 6.516, 23.655], [9.533, 10.329, 22.128], [9.532, 1.264, 23.656], [0.78, 6.196, 21.839], [2.043, 6.73, 17.356], [4.892, 10.382, 14.736], [2.984, 3.204, 18.508], [6.534, 10.076, 16.087], [2.532, 3.71, 23.606], [0.782, 2.414, 23.233], [6.087, 5.232, 15.8], [7.219, 6.473, 12.403], [8.722, 2.495, 16.271], [0.095, 9.976, 17.465], [5.218, 6.932, 16.362], [8.805, 7.395, 16.693], [7.537, 8.102, 13.463], [9.538, 4.709, 19.895], [0.226, 2.276, 11.056], [9.292, 1.022, 18.107], [0.019, 1.517, 14.039], [4.481, 1.73, 13.978], [9.524, 7.805, 13.897], [0.652, 6.439, 13.855], [0.662, 5.094, 17.804], [8.02, 7.134, 19.283], [5.492, 8.855, 17.374], [3.1, 9.712, 15.543], [3.193, 4.489, 11.971], [5.958, 1.238, 12.142], [5.939, 1.462, 16.706], [3.656, 2.849, 12.572], [4.281, 1.992, 17.713], [2.587, 8.49, 18.25]]}, "structure_after_r2SCAN": {"cell_angstrom": [10.5, 10.5, 29.0], "elements": "O Si Si O O Si Si O O Si O O Si O O O O O Si O O O O O O O O O Si O O Si O O O Si Si O O O Si O O O Si O O Si O O Si Si Si O Si O O O O Si O O Si Si Si O Si Si O O O O Hf Hf O Hf Hf O O O Hf Hf O O O O O O O O O O Hf O O O Hf Hf Hf O O O O O O Hf O Hf O O O O O O O O O Hf Hf Hf O O O Hf O O O Hf O O Hf Hf Hf O O Hf O O Hf O O Hf O Hf O O O O Sn O Sn O O Sn O Sn O Sn O O O Sn Ti O O O Ti O", "tags": "100010111110100100110000101010101110111100001000010111000110101000100110121112112212122212122221121221112221121211222221211111121211212222111122111111111111111111111111", "positions_angstrom": [[10.263, 0.206, 9.881], [2.773, 7.508, 6.226], [5.548, 6.995, 7.03], [3.584, 1.217, 7.971], [2.393, 1.084, 10.218], [3.217, 6.475, 8.736], [10.455, 5.11, 10.733], [2.329, 5.111, 13.833], [4.687, 10.289, 10.155], [6.137, 10.356, 10.934], [8.279, 2.452, 9.481], [2.497, 7.604, 7.825], [0.909, 0.758, 13.772], [8.548, 8.969, 6.068], [0.393, 4.509, 6.804], [2.479, 1.045, 14.146], [6.854, 7.806, 7.542], [10.115, 5.268, 9.167], [3.877, 1.091, 9.549], [6.544, 9.106, 11.832], [9.142, 8.653, 8.638], [6.147, 5.694, 6.268], [2.276, 0.732, 5.838], [8.913, 0.657, 7.605], [1.388, 4.614, 11.275], [10.33, 0.14, 5.46], [0.833, 0.394, 12.214], [8.212, 4.478, 7.512], [0.874, 1.015, 10.733], [4.796, 1.503, 5.688], [9.153, 4.317, 11.291], [2.027, 4.667, 6.758], [2.742, 6.818, 10.283], [6.449, 1.776, 14.267], [4.911, 2.274, 9.912], [0.05, 9.358, 9.058], [5.215, 3.842, 9.677], [1.824, 7.646, 12.653], [0.659, 7.361, 15.605], [3.009, 5.27, 16.414], [6.69, 4.342, 6.969], [7.545, 0.778, 5.344], [4.416, 7.71, 6.074], [2.776, 3.269, 6.348], [7.002, 2.18, 12.779], [5.593, 3.934, 8.111], [2.401, 5.958, 5.79], [9.656, 5.201, 7.62], [9.346, 6.672, 7.009], [8.429, 1.931, 12.108], [8.824, 0.057, 6.073], [2.781, 4.268, 15.169], [1.464, 7.45, 11.09], [1.012, 8.606, 10.087], [1.202, 10.078, 6.166], [2.55, 5.073, 8.246], [4.798, 6.534, 8.39], [0.012, 6.63, 11.327], [3.874, 4.552, 10.175], [6.364, 1.635, 6.101], [6.393, 4.501, 10.583], [6.475, 1.238, 7.684], [9.081, 2.761, 10.865], [3.366, 1.736, 6.455], [7.773, 1.135, 8.667], [0.888, 9.844, 7.756], [6.261, 5.116, 12.112], [8.456, 7.984, 7.334], [6.737, 3.186, 5.856], [3.186, 7.815, 15.552], [7.301, 0.121, 9.839], [1.851, 8.677, 5.572], [3.938, 4.89, 18.688], [3.894, 2.697, 22.711], [7.71, 4.684, 17.182], [3.832, 9.8, 18.663], [0.517, 9.376, 18.902], [2.143, 1.548, 23.135], [8.033, 9.808, 14.468], [6.084, 8.211, 14.754], [2.141, 10.614, 21.608], [5.646, 10.612, 21.606], [0.028, 7.502, 18.316], [3.894, 3.95, 21.13], [4.131, 6.75, 17.942], [5.646, 9.24, 23.076], [9.144, 9.239, 23.088], [7.405, 9.202, 21.125], [4.727, 5.44, 12.486], [2.142, 6.801, 23.137], [5.659, 9.89, 19.535], [3.894, 1.225, 21.32], [9.141, 5.359, 21.612], [7.393, 6.477, 21.317], [5.645, 1.548, 23.134], [2.057, 10.514, 19.524], [7.372, 9.195, 18.991], [3.893, 7.947, 22.708], [9.6, 8.933, 15.49], [0.386, 9.201, 21.125], [7.396, 3.952, 21.128], [9.132, 10.301, 19.41], [5.184, 3.628, 17.612], [-0.119, 2.523, 17.75], [0.393, 1.228, 21.319], [2.14, 5.36, 21.615], [3.892, 6.474, 21.322], [8.957, 6.306, 17.652], [5.712, 5.14, 19.566], [5.645, 3.989, 23.082], [6.702, 3.767, 12.977], [7.396, 1.228, 21.316], [4.164, 3.326, 15.026], [10.04, 4.884, 14.329], [0.393, 3.95, 21.132], [2.14, 9.24, 23.076], [5.644, 6.799, 23.135], [7.396, 2.695, 22.71], [5.644, 5.361, 21.612], [0.711, 3.968, 18.862], [3.895, 9.2, 21.125], [0.896, 9.816, 14.604], [7.572, 2.115, 18.743], [6.335, 3.548, 15.935], [3.059, 0.332, 16.877], [7.681, 10.153, 17.143], [4.325, 1.269, 18.833], [7.395, 7.947, 22.708], [1.664, 3.24, 15.649], [9.139, 3.987, 23.086], [7.302, 3.985, 19.042], [10.2, 3.388, 15.57], [0.39, 7.948, 22.709], [2.035, 5.549, 19.286], [9.14, 6.796, 23.137], [9.144, 10.609, 21.61], [9.144, 1.544, 23.137], [0.391, 6.476, 21.321], [1.83, 6.815, 17.218], [4.597, 10.33, 14.304], [2.608, 3.252, 18.341], [6.307, 10.248, 15.608], [2.144, 3.99, 23.087], [0.393, 2.694, 22.714], [5.793, 5.428, 15.53], [7.252, 6.327, 12.413], [8.329, 2.467, 15.985], [-0.201, 10.162, 17.094], [5.038, 7.147, 16.138], [8.503, 7.506, 16.19], [7.447, 8.072, 13.289], [9.164, 4.896, 19.408], [0.155, 2.45, 10.712], [8.894, 1.206, 17.588], [-0.137, 1.81, 14.304], [4.311, 1.756, 13.744], [9.458, 7.846, 13.62], [0.556, 6.49, 13.759], [0.259, 5.109, 17.243], [7.631, 7.326, 18.731], [5.23, 9.083, 17.01], [2.867, 9.731, 15.232], [3.18, 4.571, 11.891], [5.958, 1.187, 11.969], [5.483, 1.505, 16.387], [3.55, 2.866, 12.326], [3.883, 2.026, 17.402], [2.251, 8.58, 18.031]]}, "run_times": ["melt and quench of 2 cells with the learned potential PET-MAD, 64 runs (168 atoms): 2,033 to 5,583 s each on 4 vCPUs (AMD EPYC, Intel Xeon).", "r²SCAN relaxation, 127 runs (168 atoms): 109 to 1,089 s each on 16 vCPUs (AMD EPYC, Intel Xeon).", "HSE06 single point, 3 runs (168 atoms): 490 to 1,494 s each on 16 vCPUs (AMD EPYC, Intel Xeon)."]}